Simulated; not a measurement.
{"material": "amorphous SiO₂/largely crystalline HfO₂ with an oxide layer of 75% La and 25% Sn", "family": "dipole layers between amorphous silica and largely crystalline hafnia", "design": {"dopant": "Sn", "codopant": "La", "share": 75}, "added_cations_1e14_per_cm2": {"La": 5.44, "Sn": 1.81}, "method": "Learned potentials made this structure. NEP89 quenched the two films, and PET-MAD relaxed them, and then, with every mass set to 25 u, melted the middle of the stack at 5000 K, held it at 3200 K for 4.5 ps, cooled it to 1400 K in 9 ps and then to 100 K, and relaxed it. r²SCAN at 500 eV (PAW, Γ point, dipole correction) then relaxed it for up to 12 steps, towards 0.12 eV/Å. Atoms tagged 0 stayed where the potentials put them, and those tagged 2 moved as one body. The undoped stacks' and crystalline oxides' values were calculated beforehand in the DFT code, with the same PAW files. A threshold shift is the vacuum step of a blank, which is the same stack with a layer of HfO₂, less this stack's.", "check_against_measurements": "This method missed its check: for six elements, differences between mean shifts were 0.32 V off, where 0.25 was allowed and predicting no change gives 0.44. That supports a large change's direction, and not its size. The other quantities are unchecked. No measured shift was compared for Sn.", "limits": "There is no silicon channel, gate metal or fixed charge, and the layer was put at the interface by hand. The potentials have no explicit long-range electrostatics. PET-MAD's energies favour large dipoles more than r²SCAN's do, so it probably exaggerates differences between layers. The slab's free faces can set its gap. The melt's height is fixed by an assumed volume for each oxide, which the added thickness mostly repeats.", "note": "This is one small glass. Its step scatters from glass to glass by 0.6 to 1.2 V, depending on the layer, so only the mean of many is a prediction. A state's shares are as the DFT code divides it among the atoms, and another division would give other shares.", "zero_of_the_shifts": "The blank only adds HfO₂ to HfO₂, which should shift nothing, yet its vacuum step lies 0.26 ± 0.05 V from that of the stack with no layer, for an unknown cause. So the zero of these shifts is unsure by about that much, and those from the blank were mostly more negative than the measured ones.", "threshold_shift_of_all_cells_V": {"mean": -0.511, "standard_error": 0.065, "cells": 123, "mean_from_the_stack_with_no_layer": -0.237}, "r2SCAN": {"vacuum_step_hafnia_less_silica_eV": -0.654, "slab_gap_eV": 0.985, "highest_filled_state_shares": {"O": 0.95, "Si": 0.0, "Hf": 0.04, "La": 0.0, "Sn": 0.0}, "lowest_empty_state_shares": {"O": 0.52, "Si": 0.04, "Hf": 0.0, "La": 0.0, "Sn": 0.43}, "threshold_shift_V": -0.774, "largest_force_left_eV_per_angstrom": 0.676, "dopants": {"La": {"effective_coordination_number": 5.35, "oxygen_bond_angstrom": 2.395, "share_of_its_oxygens_on_Si": 0.31, "share_of_its_oxygens_on_Hf": 0.69}, "Sn": {"effective_coordination_number": 4.11, "oxygen_bond_angstrom": 1.992, "share_of_its_oxygens_on_Si": 0.56, "share_of_its_oxygens_on_Hf": 0.56}}, "Si_O_Si_bridges": 42, "oxygens_on_one_Si": 12, "O_O_bonds": 0}, "structure_from_the_learned_potentials": {"cell_angstrom": [10.5, 10.5, 30.0], "elements": "O Si Si Si O O O Si O O O Si Si O Si O Si Si Si O Si O O Si O O O Si Si O O O O O Si O O Si O O Si O O O O Si O O Si O O O O Si O Si O O O Si Si O O Si O O O O O O O O O O O O O O O Hf O O O Hf O O O Hf O O Hf O Hf O O O O Hf O O O Hf O O Hf O O Hf Hf Hf O O O Hf O Hf O O O O O Hf Hf Hf Hf O O O Hf Hf O O Hf O O O Hf Hf Hf O Hf O O O O O La O La O La Sn La O O O La O O O Sn O O O La", "tags": "001111000001101110010001101001100011101001111100110101001111100011011110122121111112121212212111211222211221211221212212121221111222122211212221111111111111111111111", "positions_angstrom": [[3.377, 3.662, 6.138], [4.443, 4.417, 7.122], [6.865, 6.218, 9.454], [3.944, 0.783, 12.534], [10.172, 5.782, 11.705], [10.408, 8.125, 14.372], [4.053, 10.207, 8.586], [3.452, 9.07, 7.584], [10.32, 10.194, 5.951], [0.429, 7.787, 7.235], [9.6, 4.135, 7.449], [2.694, 7.241, 13.25], [4.908, 0.364, 9.813], [0.727, 4.237, 5.494], [5.033, 0.361, 15.212], [6.463, 10.413, 9.758], [0.268, 8.894, 12.912], [1.226, 7.245, 8.583], [0.24, 4.218, 8.568], [4.503, 4.277, 11.26], [5.361, 7.169, 7.066], [0.87, 9.965, 8.406], [9.397, 2.346, 5.461], [9.732, 7.118, 10.879], [0.776, 1.095, 10.38], [4.699, 8.564, 6.68], [5.887, 5.378, 13.269], [9.644, 3.925, 5.862], [10.428, 0.563, 9.081], [1.778, 8.404, 12.547], [9.068, 10.44, 9.769], [4.219, 6.012, 6.999], [7.773, 5.666, 8.094], [6.551, 6.678, 6.074], [0.881, 1.314, 12.008], [4.195, 10.38, 11.205], [10.313, 3.766, 10.016], [0.819, 9.331, 6.906], [3.998, 0.028, 13.983], [2.749, 7.837, 8.421], [1.814, 3.294, 6.341], [8.318, 6.679, 10.22], [0.169, 2.712, 12.416], [0.285, 0.023, 12.871], [3.676, 6.549, 12.191], [0.327, 6.538, 14.694], [6.019, 4.172, 6.729], [0.948, 5.666, 8.679], [6.756, 1.46, 13.156], [4.973, 1.998, 9.842], [9.992, 1.498, 7.828], [9.602, 8.354, 11.937], [1.41, 1.772, 5.93], [5.084, 3.622, 9.889], [2.364, 9.515, 6.455], [7.235, 5.285, 6.584], [1.57, 6.113, 13.725], [2.477, 1.462, 12.378], [0.418, 7.708, 9.914], [7.751, 0.62, 10.478], [5.05, 5.698, 11.925], [4.112, 3.984, 8.646], [5.928, 7.349, 8.594], [10.37, 1.303, 6.247], [5.968, 6.504, 10.883], [7.487, 2.873, 13.398], [1.483, 3.366, 7.939], [6.506, 0.672, 14.572], [5.22, 1.8, 12.63], [7.883, 2.199, 10.314], [9.664, 5.393, 14.595], [8.346, 4.826, 5.468], [7.231, 9.188, 18.649], [3.402, 5.285, 22.722], [10.401, 0.034, 22.719], [6.813, 4.141, 18.909], [6.901, 7.812, 22.532], [3.266, 1.702, 18.669], [5.199, 9.138, 20.428], [10.416, 8.101, 20.441], [5.184, 6.65, 20.924], [3.413, 7.722, 14.575], [1.702, 9.219, 20.665], [10.402, 3.811, 24.107], [10.444, 9.507, 18.929], [8.65, 2.517, 24.479], [8.68, 3.892, 20.635], [1.652, 1.148, 23.001], [1.686, 3.799, 16.686], [5.151, 7.77, 24.487], [3.402, 3.809, 24.104], [3.662, 4.15, 18.772], [5.153, 1.146, 23.001], [1.535, 0.491, 16.956], [8.569, 6.61, 20.906], [8.704, 1.382, 20.888], [3.4, 2.558, 22.518], [8.659, 0.094, 19.215], [5.12, 1.46, 20.802], [1.656, 4.957, 24.538], [3.402, 0.031, 22.716], [8.652, 6.403, 23.019], [1.651, 2.517, 24.472], [3.768, 6.797, 18.752], [3.511, 3.15, 16.988], [8.652, 10.214, 24.535], [10.402, 5.287, 22.726], [6.924, 8.052, 20.408], [10.401, 9.066, 24.114], [10.179, 4.439, 16.415], [1.646, 6.729, 20.782], [5.152, 2.516, 24.473], [10.394, 2.562, 22.52], [8.542, 5.343, 19.188], [5.152, 4.956, 24.537], [6.879, 2.717, 20.41], [10.393, 7.814, 22.533], [8.649, 7.771, 24.494], [10.2, 4.189, 18.581], [6.9, 2.56, 22.519], [3.207, 9.378, 18.675], [8.651, 1.15, 23.004], [5.238, 5.37, 19.357], [5.154, 6.398, 23.015], [6.903, 3.809, 24.107], [10.285, 1.53, 18.766], [8.642, 9.189, 20.738], [1.632, 3.904, 20.436], [1.679, 0.128, 19.071], [3.402, 9.065, 24.11], [6.904, 5.285, 22.724], [1.653, 10.212, 24.532], [10.412, 2.838, 20.349], [5.151, 10.212, 24.533], [1.649, 7.77, 24.486], [8.654, 4.958, 24.539], [3.435, 8.13, 20.356], [3.404, 2.8, 20.416], [6.902, 9.064, 24.113], [1.647, 1.391, 20.787], [1.652, 6.4, 23.015], [6.903, 0.032, 22.719], [3.4, 7.81, 22.53], [6.856, 6.678, 18.864], [6.698, 6.994, 15.786], [4.561, 1.677, 16.082], [5.208, 0.145, 18.52], [4.713, 4.656, 16.393], [1.64, 5.602, 18.731], [9.99, 6.893, 18.841], [8.399, 7.895, 16.894], [10.246, 1.108, 16.695], [4.552, 7.385, 16.361], [9.517, 2.674, 15.843], [6.511, 4.436, 9.722], [8.498, 5.351, 17.05], [6.795, 4.677, 15.175], [0.696, 6.386, 16.283], [5.167, 9.665, 16.282], [7.523, 0.437, 12.12], [1.287, 4.391, 11.566], [5.126, 3.96, 20.797], [8.818, 10.331, 16.98], [7.119, 1.439, 18.871], [8.378, 3.988, 11.472]]}, "structure_after_r2SCAN": {"cell_angstrom": [10.5, 10.5, 30.0], "elements": "O Si Si Si O O O Si O O O Si Si O Si O Si Si Si O Si O O Si O O O Si Si O O O O O Si O O Si O O Si O O O O Si O O Si O O O O Si O Si O O O Si Si O O Si O O O O O O O O O O O O O O O Hf O O O Hf O O O Hf O O Hf O Hf O O O O Hf O O O Hf O O Hf O O Hf Hf Hf O O O Hf O Hf O O O O O Hf Hf Hf Hf O O O Hf Hf O O Hf O O O Hf Hf Hf O Hf O O O O O La O La O La Sn La O O O La O O O Sn O O O La", "tags": "001111000001101110010001101001100011101001111100110101001111100011011110122121111112121212212111211222211221211221212212121221111222122211212221111111111111111111111", "positions_angstrom": [[3.377, 3.662, 6.138], [4.443, 4.417, 7.122], [6.956, 6.347, 9.383], [4.104, 0.521, 12.486], [9.855, 5.892, 11.587], [10.585, 7.73, 14.149], [4.053, 10.207, 8.586], [3.452, 9.07, 7.584], [10.32, 10.194, 5.951], [0.429, 7.787, 7.235], [9.6, 4.135, 7.449], [2.79, 7.167, 13.043], [4.947, 0.334, 9.771], [0.727, 4.237, 5.494], [5.18, -0.052, 15.082], [6.513, 10.504, 9.604], [0.386, 8.774, 12.854], [1.226, 7.245, 8.583], [0.24, 4.218, 8.568], [4.346, 4.349, 11.185], [5.361, 7.169, 7.066], [0.87, 9.965, 8.406], [9.397, 2.346, 5.461], [9.663, 7.321, 10.758], [0.769, 1.059, 10.422], [4.699, 8.564, 6.68], [6.033, 4.972, 13.058], [9.644, 3.925, 5.862], [10.428, 0.563, 9.081], [1.857, 8.282, 12.327], [9.092, 10.387, 9.723], [4.219, 6.012, 6.999], [7.773, 5.666, 8.094], [6.551, 6.678, 6.074], [1.081, 1.151, 12.012], [4.378, 10.167, 11.146], [10.461, 3.779, 10.116], [0.819, 9.331, 6.906], [4.151, -0.38, 13.836], [2.749, 7.837, 8.421], [1.814, 3.294, 6.341], [8.321, 7.141, 9.933], [0.501, 2.587, 12.584], [0.472, -0.093, 12.941], [4.056, 6.738, 12.199], [0.534, 6.157, 14.413], [6.019, 4.172, 6.729], [0.948, 5.666, 8.679], [6.87, 1.181, 13.134], [4.848, 1.956, 9.938], [9.992, 1.498, 7.828], [9.629, 8.46, 11.911], [1.41, 1.772, 5.93], [5.004, 3.568, 9.888], [2.364, 9.515, 6.455], [7.235, 5.285, 6.584], [1.732, 5.777, 13.147], [2.666, 1.241, 12.318], [0.483, 7.747, 9.928], [7.797, 0.582, 10.426], [5.17, 5.604, 11.871], [4.112, 3.984, 8.646], [5.928, 7.349, 8.594], [10.37, 1.303, 6.247], [6.263, 6.33, 10.918], [7.569, 2.601, 13.425], [1.483, 3.366, 7.939], [6.659, 0.27, 14.463], [5.327, 1.586, 12.662], [7.972, 2.159, 10.396], [10.104, 4.846, 13.984], [8.346, 4.826, 5.468], [7.217, 8.7, 18.424], [3.419, 4.742, 22.448], [10.418, -0.509, 22.445], [6.836, 3.634, 18.542], [6.918, 7.269, 22.258], [3.245, 1.163, 18.411], [5.197, 8.591, 20.197], [10.412, 7.565, 20.169], [5.219, 6.1, 20.63], [2.952, 7.396, 14.595], [1.722, 8.693, 20.389], [10.419, 3.268, 23.833], [10.454, 8.986, 18.673], [8.667, 1.974, 24.205], [8.707, 3.391, 20.293], [1.668, 0.604, 22.727], [1.69, 3.222, 16.374], [5.168, 7.226, 24.213], [3.419, 3.266, 23.83], [3.615, 3.612, 18.568], [5.17, 0.603, 22.727], [1.572, -0.103, 16.656], [8.586, 6.067, 20.595], [8.746, 0.866, 20.612], [3.417, 2.015, 22.244], [8.68, -0.421, 18.967], [5.13, 0.947, 20.519], [1.672, 4.414, 24.264], [3.418, -0.512, 22.442], [8.669, 5.86, 22.745], [1.668, 1.974, 24.198], [3.752, 6.253, 18.51], [3.478, 2.608, 16.806], [8.669, 9.67, 24.261], [10.419, 4.744, 22.452], [6.94, 7.505, 20.16], [10.418, 8.523, 23.84], [10.254, 3.878, 16.073], [1.646, 6.206, 20.513], [5.169, 1.972, 24.199], [10.411, 2.019, 22.246], [8.566, 4.838, 18.852], [5.169, 4.413, 24.263], [6.916, 2.231, 20.137], [10.41, 7.27, 22.258], [8.666, 7.227, 24.22], [10.178, 3.666, 18.171], [6.917, 2.017, 22.245], [3.234, 8.802, 18.37], [8.668, 0.607, 22.73], [5.242, 4.828, 19.056], [5.171, 5.855, 22.741], [6.92, 3.266, 23.833], [10.327, 1.007, 18.473], [8.656, 8.66, 20.476], [1.596, 3.37, 20.179], [1.699, -0.431, 18.793], [3.419, 8.522, 23.836], [6.921, 4.742, 22.45], [1.67, 9.669, 24.258], [10.411, 2.28, 20.1], [5.168, 9.669, 24.259], [1.666, 7.227, 24.212], [8.67, 4.415, 24.265], [3.443, 7.584, 20.116], [3.399, 2.262, 20.178], [6.919, 8.521, 23.839], [1.661, 0.852, 20.504], [1.669, 5.856, 22.741], [6.92, -0.511, 22.445], [3.416, 7.267, 22.256], [6.877, 6.167, 18.551], [6.45, 6.496, 15.645], [4.692, 1.276, 15.895], [5.229, -0.343, 18.406], [4.593, 4.227, 16.313], [1.624, 5.048, 18.512], [10.001, 6.375, 18.529], [8.234, 7.466, 16.659], [10.294, 0.563, 16.424], [4.346, 7.095, 16.321], [9.6, 2.129, 15.518], [6.468, 4.268, 9.724], [8.566, 4.912, 16.561], [6.625, 4.207, 15.276], [0.842, 5.838, 15.943], [5.285, 9.222, 16.103], [7.584, 0.227, 12.022], [0.615, 4.412, 11.951], [5.174, 3.431, 20.492], [8.829, 9.825, 16.712], [7.161, 0.948, 18.616], [7.891, 3.985, 11.59]]}, "run_times": ["melt and quench of 2 cells with the learned potential PET-MAD, 64 runs (165 atoms): 2,073 to 5,273 s each on 4 vCPUs (AMD EPYC, Intel Xeon).", "r²SCAN relaxation, 128 runs (165 atoms): 131 to 2,076 s each on 16 vCPUs (AMD EPYC, Intel Xeon).", "HSE06 single point, 4 runs (165 atoms): 405 to 463 s each on 16 vCPUs (AMD EPYC)."]}